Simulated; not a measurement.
{"formula": "Na2GaRhO4", "space_group": "P2/m", "property": "Bader charges", "method": {"name": "r²SCAN, with Bader's analysis of the density", "program": "our DFT code", "known_error": "In our tests on over 100 crystals, our DFT code's and VASP's mean charges of an element differed by 0.01 e in the median, and by about 0.3 e at most, in perchlorates, where our DFT code's match a calculation with all the electrons."}, "notes": ["Sites are numbered by element in the order of the structure's list, and are given only where an element's atoms differ by 0.05 e or more.", "A Bader charge is not an oxidation state: in a salt it's usually smaller, and in an alloy it also counts how the atoms share the space.", "Our own script averages the atoms' charges, and gives any maximum of the density on a bond between two like atoms of a non-metal or metalloid to those atoms.", "The remaining notes are on the crystal's structure and ground state.", "In our tests on compounds of Rh, Ir, Pd, Pt or Au with oxygen or a halogen, the gap in r²SCAN was typically 30 to 50% narrower than HSE06's, which may itself be too wide."], "structure": {"cell": {"a": 5.274, "b": 3.042, "c": 5.51, "beta": 108.42}, "sites": [["Na", "1a", 0, 0, 0], ["Na", "1e", 0.5, 0.5, 0], ["Ga", "1f", 0, 0.5, 0.5], ["Rh", "1g", 0.5, 0, 0.5], ["O", "2m", 0.227, 0, 0.7015], ["O", "2n", 0.258, 0.5, 0.3018]], "relaxed_in": "r²SCAN", "starting_structure": "a calculated one from the Alexandria database"}, "values": {"mean_charges_e": {"Na": 0.87, "Ga": 1.92, "Rh": 1.28, "O": -1.23}, "charges_of_unlike_sites_e": {"O1": -1.29, "O2": -1.18}, "mean_basin_volumes_Å3": {"Na": 7.5, "Ga": 7.3, "Rh": 12.2, "O": 12.3}}, "ground_state": {"method": "r²SCAN", "program": "our DFT code", "energy_above_hull_meV_per_atom": 2, "magnetic_order": "none"}, "run_times": {"this_property": ["Our DFT code, r²SCAN single point with Bader charges (8 atoms, 420 k-points): 16 s on 4 vCPUs (Intel Xeon)."]}}